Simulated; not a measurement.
{"formula": "Rb3NpGe2O8", "space_group": "C2/m", "property": "Mössbauer parameters", "of": {"nucleus": "237Np"}, "method": {"name": "r²SCAN", "program": "dft", "known_error": "In our tests its isomer shifts missed 6 measured ones by 6 mm/s on average, of a range of 92."}, "notes": ["The parameters are for atoms at rest. They are calculated with harder PAW data than usual. Velocities are for the γ ray of 59.54 keV. They are calculated without the U, on the structure and in the magnetic order that r²SCAN+U gave. The coupling is eQVzz, for the ground level's tabulated quadrupole moment Q of +3886 mb (Stone, IAEA, INDC(NDS)-0833, 2021).", "The isomer shift is against NpAl₂, from the density at the nucleus by a straight line that is fitted to the measured shifts of 6 sites. So few sites, of which only one is in a metal, make the known error itself unsure. The one of Np(VI) was missed by 16 mm/s when it was left out of the fit. We haven't compared this nucleus's calculated couplings with measured ones.", "Spin–orbit coupling is left out, which can move the gradients at and beside Np. In our tests it moved some heavy elements' by next to nothing, and Bi's in Bi₂Se₃ by over half.", "The gradients are those of the magnetic state, whose order, uneven filling of the orbitals or slight distortion can give a site a gradient or an asymmetry that the structure's symmetry forbids.", "The remaining notes are on the crystal's structure and ground state.", "The ground state's moments on neptunium are the spins alone, without the orbital moments that spin–orbit coupling brings. The real moments on neptunium, and their order, may be quite different, or they may vanish.", "With spin–orbit coupling a gap in r²SCAN+U is usually too narrow, so it needn't be nearer the real one than the gap without.", "r²SCAN+U can choose the wrong magnetic order, or give one to a crystal that really has none."], "caution": "The crystal's structure or ground state is in some doubt; see the notes after the results.", "values": {"sites": {"Np": {"isomer_shift_mm_per_s": -36, "quadrupole_coupling_mm_per_s": null}}}, "structure": {"cell": {"a": 9.747, "b": 5.866, "c": 8.5, "beta": 90.58}, "sites": [["Rb", "2a", 0, 0, 0], ["Rb", "4i", 0.3092, 0, 0.2128], ["Np", "2c", 0, 0, 0.5], ["Ge", "4i", 0.344, 0, 0.7079], ["O", "4i", 0.2066, 0, 0.566], ["O", "4i", 0.2791, 0, 0.8928], ["O", "8j", 0.0512, 0.2573, 0.3248]], "relaxed_in": "r²SCAN+U (U = 1 eV on Np)", "starting_structure": "a calculated one from the Alexandria database"}, "ground_state": {"method": "r²SCAN+U", "program": "dft", "energy_above_hull_meV_per_atom": 39, "magnetic_order": "ferromagnetic", "kind_of_order_is_decided_in_this_method": false}, "notes_on_the_results": {"notes": ["At Np the calculation gives a quadrupole coupling eQVzz of +25.57 mm/s, from Vzz = +13.1 at 37° to its shortest bond (to O) and η = 0.07, with Vzz in 10²¹ V/m².", "No quadrupole coupling is given as a value, since the f shell may be partly filled, and this calculation can't be relied on for which of its orbitals are filled.", "No hyperfine field is given, since at Np it usually comes mostly from the 5f electrons' orbital moment, which needs spin–orbit coupling.", "The remaining notes are on the crystal's structure and ground state.", "The crystal's relaxation moved far from the starting structure.", "The crystal's relaxation began in space group P-3m1 with 14 atoms in the primitive cell, and didn't keep that symmetry.", "The magnetic order is undecided, since the lowest states are too close to rank with confidence.", "The electrons with a U may settle in several states, and this is the lowest that a search found in this cell. An order of f orbitals can distort a crystal far more here than it really does."]}, "run_times": {"this_property": ["r²SCAN single point (14 atoms, 48 k-points, spin-polarised): 53 s on 4 vCPUs (Intel Xeon).", "r²SCAN single point (14 atoms, 180 k-points, spin-polarised): 39 s on 16 vCPUs (Intel Xeon).", "r²SCAN single point with electric field gradients (14 atoms, 180 k-points, spin-polarised, 800 eV cutoff): 52 s on 16 vCPUs (Intel Xeon).", "Together these used 28 vCPU-minutes."]}}